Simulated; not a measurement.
{"formula": "K3Pb2PaO6", "space_group": "P-3m1", "property": "orbital make-up of the electronic states", "method": {"name": "r²SCAN, with Löwdin's projections of the states", "program": "our DFT code", "known_error": "In our tests on 61 crystals, our DFT code and VASP agreed within 0.05 eV on a centre and 1 point on a share nine times in ten, but another choice of orbitals often changes a share by 10 to 60% of itself, and typically moves a centre by 0.1 eV, or by 0.3 for an early metal's d and 0.7 for a metal's p."}, "notes": ["Our DFT code projects the states on free atoms' orbitals, made orthogonal by Löwdin's method, and our own script averages over energy, so counts and shares are approximate.", "A shell's centre is the mean energy of the middle 80% of its filled states, over all its element's atoms, and its marks are the means around their 10% and 90% points. Its count includes its share of the bonds, so a formally empty shell has one too.", "What a shell has below the lowest energy that is counted, as in the 2s bands of N, O and F, is left out, so its count can be short.", "Energies are from the valence-band top, and states are counted down to −12 eV, or −17 for K 3p and Pb 6s. A shell may have gaps between its marks, so its centre is a mean and needn't be a level. Weight in a distant band can pull a mark far out, and the centre too.", "In reality the 5f states of Pa are much changed by spin–orbit coupling and by correlation, which are left out, so their figures are only a rough guide.", "The shares of the highest filled and the lowest empty state are means over any states that are degenerate with them. Those within 0.3 eV can differ, since a flatter band nearby can outweigh that state.", "The rest of the states lies in shells that aren't named, such as most elements' outer s, or in no orbital, as between the atoms. Most metals' empty p shells aren't projected on, so their neighbours' counts and shares take in part of that weight.", "The d shell of Pa is wide enough to take in part of the neighbours' states, so its weight in the filled states can be too high.", "These states are calculated without spin–orbit coupling, which would split Pb 6p.", "The remaining notes are on the crystal's structure and ground state.", "Few compounds of Pa have been made, so a missing competing phase is likelier than usual.", "Where empty 5f levels set the gap, that in r²SCAN can be far narrower than a hybrid functional's, and we haven't tested it against measurement.", "With spin–orbit coupling a gap in r²SCAN is usually too narrow, so it needn't be nearer the real one than the gap without."], "structure": {"cell": {"a": 6.173, "c": 7.126}, "sites": [["K", "1a", 0, 0, 0], ["K", "2d", "1/3", "2/3", 0.3713], ["Pb", "2d", "1/3", "2/3", 0.8478], ["Pa", "1b", 0, 0, 0.5], ["O", "6i", 0.1643, 0.8357, 0.6802]], "relaxed_in": "r²SCAN", "starting_structure": "a calculated one from the Alexandria database"}, "values": {"filled_shells": {"K 3p": {"electrons_per_atom": 6.0, "centre_eV": -12.43, "lower_mark_eV": -12.7, "upper_mark_eV": -12.3}, "Pb 6s": {"electrons_per_atom": 1.6, "centre_eV": -6.01, "lower_mark_eV": -8.0, "upper_mark_eV": -1.0}, "Pb 6p": {"electrons_per_atom": 1.3, "centre_eV": -2.11, "lower_mark_eV": -3.4, "upper_mark_eV": -0.4}, "Pa 6d": {"electrons_per_atom": 1.7, "centre_eV": -2.57, "lower_mark_eV": -3.3, "upper_mark_eV": -1.7}, "Pa 5f": {"electrons_per_atom": 1.5, "centre_eV": -1.59, "lower_mark_eV": -2.5, "upper_mark_eV": -0.6}, "O 2p": {"electrons_per_atom": 4.8, "centre_eV": -1.66, "lower_mark_eV": -3.4, "upper_mark_eV": -0.5}}, "shares_within_0.3_eV_of_the_valence_band_top_percent": {"O 2p": 66, "Pb 6p": 12, "Pb 6s": 10, "Pa 5f": 5, "the rest": 7}, "shares_within_0.3_eV_of_the_conduction_band_bottom_percent": {"Pb 6p": 50, "Pa 5f": 18, "O 2p": 9, "Pb 6s": 1, "Pa 6d": 1, "the rest": 21}, "shares_of_the_highest_filled_state_percent": {"O 2p": 59, "Pb 6p": 15, "Pb 6s": 12, "Pa 5f": 6, "the rest": 8}, "shares_of_the_lowest_empty_state_percent": {"Pb 6p": 52, "O 2p": 11, "Pa 5f": 8, "Pa 6d": 1, "the rest": 28}}, "ground_state": {"method": "r²SCAN", "program": "our DFT code", "energy_above_hull_meV_per_atom": 0, "magnetic_order": "none"}, "notes_on_the_results": {"notes": ["The highest energy at which K 3p holds most of the states is −12.25 eV, and the next band begins 5.00 eV above that."]}, "run_times": {"this_property": ["Our DFT code, r²SCAN single point with density of states (12 atoms, 100 k-points, 968-point k-mesh for the density of states): 19 s on 16 vCPUs (Intel Xeon)."]}}